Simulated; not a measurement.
{"formula": "Sc3Ni6Si2", "space_group": "Im-3m", "property": "relaxed structure and formation energy", "method": {"name": "r²SCAN", "program": "dft", "known_error": "On alloys and other crystals with few anions or none in our tests, it missed measured formation enthalpies by 0.05 eV per atom and volumes by 1.5% on average. Its competing phases and elements may have used any of our builds. Put on one zero, their energies agreed within 0.13 meV per atom in nine of ten, but about one magnetic run in fifty ended in another state."}, "notes": ["A learned potential took the relaxation's first steps, and DFT finished it. No distortion of lower symmetry was looked for, except any that an order of spins or orbitals brings, so the crystal may be unstable against one.", "The hull is built from a list of measured and predicted phases of these elements, in the same method. Most of those were relaxed by a learned potential and then loosely by DFT, which in a few left the potential's cell as it was.", "In our tests the cohesive energies of 22 transition metals missed by 0.4 eV per atom on average, and a compound carries its elements' errors in proportion.", "The states at the Fermi level are averaged over about 0.1 eV.", "The formation energy is relative to hcp Sc (ferromagnetic in r²SCAN, unlike the real metal; the moments lower that metal by about 40 meV per Sc atom), ferromagnetic fcc Ni and diamond Si.", "Our list of phases has no other structure of this formula, so none was compared."], "values": {"formation_energy_eV_per_atom": -0.703, "energy_above_hull_meV_per_atom": 16, "cohesive_energy_eV_per_atom": 5.19, "band_gap_eV": 0.0, "states_at_fermi_level_per_eV_per_atom": 0.38, "unenhanced_sommerfeld_coefficient_mJ_per_K2_per_mol_of_atoms": 0.9, "density_g_per_cm3": 6.04, "volume_Å3_per_atom": 13.57, "magnetic_order": "none", "dimensions_of_bonding": 3, "is_polar": false, "nearest_neighbours_Å": {"Ni–Si": 2.33, "Sc–Ni": 2.69}, "neighbours": {"Sc": "8 Ni (4 at 2.69 and 4 at 2.83 Å), 4 Si at 2.99 Å and 4 Sc at 3.39 Å", "Ni": "2 Si at 2.33 Å, 6 Ni (4 at 2.43 and 2 at 2.81 Å) and 4 Sc (2 at 2.69 and 2 at 2.83 Å)", "Si": "6 Ni at 2.33 Å and 6 Sc at 2.99 Å [icosahedron]"}, "lowest_mixture_of_other_formulas": [{"formula": "Sc6Ni16Si7", "space_group": "Fm-3m", "share_of_atoms": 0.479, "formation_energy_eV_per_atom": -0.767, "structure_is_from": "the Materials Project"}, {"formula": "Sc2Ni3Si", "space_group": "P6_3/mmc", "share_of_atoms": 0.397, "formation_energy_eV_per_atom": -0.735, "structure_is_by_analogy": true}, {"formula": "ScNi2", "space_group": "Fd-3m", "share_of_atoms": 0.124, "formation_energy_eV_per_atom": -0.488, "structure_is_from": "the Materials Project"}], "energy_above_that_mixture_meV_per_atom": 16}, "structure": {"cell": {"a": 8.421}, "sites": [["Sc", "12e", 0.285, 0, 0], ["Ni", "24h", 0, 0.333, 0.333], ["Si", "8c", 0.25, 0.25, 0.25]], "relaxed_in": "r²SCAN", "before_relaxation": {"source": "a calculated one from the Alexandria database", "space_group": "Im-3m", "cell": {"a": 8.485}, "sites": [["Sc", "12e", 0.2827, 0, 0], ["Ni", "24h", 0, 0.3339, 0.3339], ["Si", "8c", 0.25, 0.25, 0.25]]}}, "notes_on_the_results": {"notes": ["The relaxed crystal is itself among the listed phases, one built by analogy with a form of Lu₃Ni₆Si₂.", "No lower state came from starting with parallel spins."]}, "run_times": {"relaxation_and_ground_state": ["The learned potential PET-OMat, first guess at the structure, which DFT may not use (22 atoms): 12 s on 4 vCPUs (AMD EPYC).", "r²SCAN single point, 5 runs (22 atoms): from 15 s (5×5×5 k-mesh, light settings) to 33 s (7×7×7 k-mesh) on 4 vCPUs (Intel Xeon), summing to 2.1 min.", "r²SCAN relaxation (22 atoms, 5×5×5 k-mesh, 6 steps): 11 s on 16 vCPUs (Intel Xeon).", "r²SCAN single point with band energies (22 atoms, 6×6×6 k-mesh, bands at 47 k-points): 10 s on 16 vCPUs (Intel Xeon).", "Together these used 15 vCPU-minutes."]}}